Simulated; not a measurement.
{"formula": "KMo2O2(PO4)(P2O7)", "space_group": "C2/c", "property": "Bader charges", "method": {"name": "r²SCAN+U (U = 2.7 eV on Mo), with Bader's analysis of the density", "program": "our DFT code", "known_error": "In our tests on over 100 crystals, our DFT code's and VASP's mean charges of an element differed by 0.01 e in the median, and by about 0.3 e at most, in perchlorates, where our DFT code's match a calculation with all the electrons."}, "notes": ["Sites are numbered by element in the order of the structure's list, and are given only where an element's atoms differ by 0.05 e or more.", "A Bader charge is not an oxidation state: in a salt it's usually smaller, and in an alloy it also counts how the atoms share the space.", "Our own script averages the atoms' charges, and gives any maximum of the density on a bond between two like atoms of a non-metal or metalloid to those atoms.", "The remaining notes are on the crystal's structure and ground state.", "The gap in r²SCAN+U may be too narrow, but a U on Mo or W can also open a gap in a crystal that is really a metal.", "r²SCAN+U can choose the wrong magnetic order, or give one to a crystal that really has none.", "A U can give moments to a compound with one d electron that really has none, as it does the metal SrVO₃, and VO₂, whose ions really pair."], "caution": "The crystal's structure or ground state is in some doubt; see the notes after the results.", "structure": {"cell": {"a": 10.799, "b": 14.078, "c": 8.886, "beta": 126.53}, "sites": [["K", "4c", 0.25, 0.25, 0], ["Mo", "8f", 0.2453, 0.0804, 0.671], ["P", "4e", 0, 0.9892, 0.25], ["P", "8f", 0.0572, 0.2955, 0.4391], ["O", "4e", 0, 0.2393, 0.25], ["O", "8f", 0.0522, 0.0515, 0.4188], ["O", "8f", 0.0872, 0.3429, 0.0986], ["O", "8f", 0.1255, 0.2258, 0.5965], ["O", "8f", 0.1337, 0.0746, 0.7926], ["O", "8f", 0.1713, 0.3701, 0.4655], ["O", "8f", 0.1748, 0.4732, 0.7698]], "relaxed_in": "r²SCAN+U (U = 2.7 eV on Mo)", "starting_structure": "a measured one from the Crystallography Open Database"}, "values": {"mean_charges_e": {"K": 0.92, "Mo": 2.68, "P": 3.89, "O": -1.38}, "charges_of_unlike_sites_e": {"O1": -1.59, "O2": -1.45, "O3": -1.47, "O4": -1.54, "O5": -1.47, "O6": -1.47, "O7": -0.77}, "mean_basin_volumes_Å3": {"K": 21.9, "Mo": 9.9, "P": 2.8, "O": 16.2}}, "ground_state": {"method": "r²SCAN+U", "program": "our DFT code", "energy_above_hull_meV_per_atom": 0, "magnetic_order": "ferromagnetic", "kind_of_order_is_decided_in_this_method": false}, "notes_on_the_results": {"notes": ["The basins leave out 4% of the cell, where the density is under 0.001 electrons per bohr³.", "The remaining notes are on the crystal's structure and ground state.", "The magnetic order is undecided, since the lowest states are too close to rank with confidence.", "The gap depends on the order: in r²SCAN+U and on the same k-points, another state, with opposed spins and no net moment, has a gap that is 0.13 eV wider."]}, "run_times": {"this_property": ["Our DFT code, r²SCAN+U single point with Bader charges (38 atoms, 96 k-points, spin-polarised): 83 s on 16 vCPUs (AMD EPYC)."]}}